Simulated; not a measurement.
{"formula": "C2H8Co2O8P2", "space_group": "P2_1/c", "property": "band gap and magnetic moments under pressure", "method": {"name": "r²SCAN+rVV10, from cells of slightly less and more volume with the shape and atoms relaxed, at 0 K", "program": "dft", "known_error": "In our tests of r²SCAN on nine mostly stiff crystals without moments, the gap's dE/d ln V was on average 1.0 eV from the measured one and its dE/dP 7 meV per GPa, though a soft crystal's error per GPa can be many times that, and those tests say nothing of a magnet's slopes."}, "notes": ["The remaining notes are on the crystal's structure and ground state.", "Without a U, the gap in r²SCAN+rVV10 of a compound with moments on an open d shell can be several times too narrow.", "r²SCAN+rVV10 can choose the wrong magnetic order, or give one to a crystal that really has none."], "caution": "Some of these results are doubtful; see the notes after them.", "values": {"gap_slope_with_pressure_meV_per_GPa": -19.9, "gap_slope_with_log_volume_eV": 0.94, "least_direct_gap_slope_with_log_volume_eV": 0.93, "log_moment_slope_with_log_volume": 0.05, "hydrostatic_bulk_modulus_GPa": 47.1}, "structure": {"cell": {"a": 5.633, "b": 4.733, "c": 15.357, "beta": 101.92}, "sites": [["Co", "4e", 0.2417, 0.1046, 0.2337], ["H", "4e", 0.0474, 0.5324, 0.1391], ["H", "4e", 0.233, 0.5532, 0.5054], ["H", "4e", 0.3234, 0.5343, 0.1392], ["H", "4e", 0.3515, 0.2759, 0.9818], ["C", "4e", 0.3734, 0.0475, 0.9762], ["P", "4e", 0.3108, 0.5356, 0.3597], ["O", "4e", 0.0682, 0.1125, 0.8166], ["O", "4e", 0.1829, 0.09, 0.6337], ["O", "4e", 0.3059, 0.6481, 0.8469], ["O", "4e", 0.4943, 0.6138, 0.6829]], "relaxed_in": "r²SCAN+rVV10", "starting_structure": "a measured one from the Crystallography Open Database"}, "ground_state": {"method": "r²SCAN+rVV10", "program": "dft", "energy_above_hull_meV_per_atom": 43, "band_gap_eV": 1.71, "magnetic_order": "antiferromagnetic"}, "notes_on_the_results": {"notes": ["With 2% less and more volume (steps of 0.02 in ln V), and the shape and atoms relaxed, in the same magnetic order, the pressure changes by +0.97 and −0.91 GPa, which is a bulk modulus of 47.1 GPa. Each 1% of volume changes a by 0.25%, b by 0.32% and c by 0.59%, and the angles too.", "The r²SCAN+rVV10 gap changes by −19 meV when squeezed and by +18 meV when stretched, so dE/d ln V is 0.94 eV and dE/dP is −19.9 meV per GPa.", "The gap stays direct, so the least direct gap has nearly the same slope.", "The integral of the spin density's size, which is 0.27 μB per atom, changes by −0.10% when squeezed and by +0.10% when stretched, so d ln m/d ln V is 0.05.", "A slope of under 1 eV in the volume is within the method's error, so even its sign is unsure."]}, "run_times": {"this_property": ["r²SCAN+rVV10 relaxation in a fixed cell, 7 runs (44 atoms, 100 k-points, spin-polarised): from 1.8 min (4 steps) to 3.8 min (7 steps) on 16 vCPUs (AMD EPYC), summing to 18 min.", "r²SCAN+rVV10 single point with band energies, 3 runs (44 atoms, 100 k-points, bands at 74 k-points, spin-polarised): 51 to 67 s each on 16 vCPUs (AMD EPYC), summing to 3.0 min.", "Together these used 5.7 vCPU-hours."]}}